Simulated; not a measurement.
{"formula": "Sr3Rh4Ga4", "space_group": "I-43m", "property": "optical response and colour of a metal", "method": {"name": "r²SCAN", "program": "dft", "known_error": "In our tests on 21 metals, its reflectance near 633 nm missed the measured one by 4 percentage points in the median, but by 19 to 28 in copper, TiN and AuAl₂, and in an earlier test by 38 in VN."}, "notes": ["The spectrum is that of independent particles, without local fields or spin–orbit coupling. The free electrons' damping isn't calculated, but taken as 0.1 eV. The transitions between bands are smeared by 0.1 eV, and their lifetimes, which would smooth peaks and dips, are left out.", "A reflectance is a flat surface's at normal incidence, and the colour is that of its mirror reflection in daylight. They and ε are means over polarisations. The film is free-standing and has that mean ε, and the sunlight is AM1.5G. The sphere is far smaller than the wavelength, and a value for a range is a mean over photon energy. The dip is the lowest clear local minimum from 390 to 750 nm, and its place is only rough.", "The lowest plasmon is taken as the first energy at which ε₁ rises through zero with an ε₂ under 2, or under 5 if that zero is sharp. The strongest peak of energy loss can lie far higher."], "structure": {"cell": {"a": 7.742}, "sites": [["Sr", "6b", 0, 0.5, 0.5], ["Rh", "8c", 0.1296, 0.1296, 0.1296], ["Ga", "8c", 0.3114, 0.3114, 0.3114]], "relaxed_in": "r²SCAN", "starting_structure": "a calculated one, made by putting other elements into a structure from the Materials Project or the Crystallography Open Database and relaxing it with the learned potential PET-OMat"}, "values": {"unscreened_plasma_energy_of_free_electrons_eV": 2.4, "lowest_plasmon_eV": 6.28, "interband_onset_eV": null, "reflectance_percent": {"450 nm": 44, "550 nm": 47, "633 nm": 61, "650 nm": 60}, "permittivity_at_633_nm": {"ε1": -7.5, "ε2": 14}, "dip_in_reflectance": {"wavelength_nm": 480, "reflectance_percent": 38}, "interband_ε2": {"0.5 eV": 71, "0.75 eV": 52, "1 eV": 27, "1.25 eV": 24, "1.5 eV": 18, "2 eV": 13, "3 eV": 9.3, "5 eV": 5.6}, "plasmonic_quality_−ε1/ε2_at_633_nm": 0.52, "colour_CIELAB": {"L*": 76, "a*": 9, "b*": 8, "C*": 12}, "sunlight_absorbed_by_an_opaque_piece_percent": 43, "daylight_through_a_10_nm_film_percent": 41, "absorption_of_a_small_sphere_in_water_um2_per_um3": {"400 to 700 nm": 24, "700 to 1350 nm": 6.7}, "mean_interband_ε2_from_800_to_2500_nm": 36}, "ground_state": {"method": "r²SCAN", "program": "dft", "energy_above_hull_meV_per_atom": 29, "magnetic_order": "none"}, "notes_on_the_results": {"notes": ["The mean ε₁ first rises through zero at 0.16 eV, but with an ε₂ of 248 that is too damped to count as a plasmon. The lowest zero that is sharp, or has little loss, is the plasmon at 6.28 eV.", "Up to 8 eV, the mean ε₂ of the transitions between bands has a local peak of 4.8 at 7.1 eV. It is already over 1 at 0.3 eV, the lowest energy that is looked at, so no onset is given. A clear window, in which it stays under 1 just above the plasmon, is looked for only where the plasmon lies under 5 eV.", "Between 0.5 and 5 eV, a small sphere of it in water absorbs with its most prominent peak at 2.44 eV, where its cross-section for each volume is 29 μm² per μm³ and ε is −1.1 + 8.4i. By 5 eV that cross-section has risen further, to 74. The sphere's plasmon needs ε₁ near −3.5 and a small ε₂."]}, "run_times": {"this_property": ["r²SCAN single point with independent-particle optics (11 atoms, 7×7×7 k-mesh, 179 bands, k·p interpolation between the k-points): 91 s on 4 vCPUs (AMD EPYC)."]}}